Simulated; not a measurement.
{"formula": "BaSn2Bi", "space_group": "Cmcm", "property": "orbital make-up of the electronic states", "method": {"name": "r²SCAN+rVV10, with Löwdin's projections of the states", "program": "our DFT code", "known_error": "In our tests on 61 crystals, our DFT code and VASP agreed within 0.05 eV on a centre and 1 point on a share nine times in ten, but another choice of orbitals often changes a share by 10 to 60% of itself, and typically moves a centre by 0.1 eV, or by 0.3 for an early metal's d and 0.7 for a metal's p."}, "notes": ["Our DFT code projects the states on free atoms' orbitals, made orthogonal by Löwdin's method, and our own script averages over energy, so counts and shares are approximate.", "A shell's centre is the mean energy of the middle 80% of its filled states, over all its element's atoms, and its marks are the means around their 10% and 90% points. Its count includes its share of the bonds, so a formally empty shell has one too.", "Energies are from the Fermi level, and states are counted down to −17 eV. A shell may have gaps between its marks, so its centre is a mean and needn't be a level. Weight in a distant band can pull a mark far out, and the centre too.", "Densities of states are of both spins, and are converged to about 5%, except beside narrow peaks and in dips. Those at the Fermi level are averaged over about 0.1 eV, so beside a steep edge they take in its tail.", "The rest of the states lies in shells that aren't named, such as most elements' outer s, or in no orbital, as between the atoms. Most metals' empty p shells aren't projected on, so their neighbours' counts and shares take in part of that weight.", "The empty d shell of Ba is projected on for the shares, and not for the counts.", "The d shell of Ba is wide enough to take in part of the neighbours' states, so its weight at the Fermi level can be too high.", "These states are calculated without spin–orbit coupling, which would split Ba 5p, Bi 6p and Sn 5p."], "structure": {"cell": {"a": 5.425, "b": 13.043, "c": 7.77}, "sites": [["Ba", "4c", 0, 0.1283, 0.25], ["Sn", "8f", 0, 0.3956, 0.0593], ["Bi", "4c", 0, 0.8453, 0.25]], "relaxed_in": "r²SCAN+rVV10", "starting_structure": "a calculated one from the Alexandria database"}, "values": {"filled_shells": {"Ba 5p": {"electrons_per_atom": 6.0, "centre_eV": -14.3, "lower_mark_eV": -14.4, "upper_mark_eV": -14.1}, "Sn 5s": {"electrons_per_atom": 1.6, "centre_eV": -7.05, "lower_mark_eV": -9.8, "upper_mark_eV": -2.8}, "Sn 5p": {"electrons_per_atom": 2.8, "centre_eV": -2.66, "lower_mark_eV": null, "upper_mark_eV": -0.6}, "Bi 6s": {"electrons_per_atom": 1.9, "centre_eV": -10.87, "lower_mark_eV": -11.7, "upper_mark_eV": -5.2}, "Bi 6p": {"electrons_per_atom": 3.5, "centre_eV": -2.61, "lower_mark_eV": -6.3, "upper_mark_eV": -0.8}}, "states_at_the_fermi_level_per_eV_per_atom": 0.32, "mean_states_per_eV_per_atom_in_ranges_from_the_fermi_level": {"−1.5 to 0 eV": 0.49, "−0.3 to 0 eV": 0.34, "0 to 0.3 eV": 0.4, "0 to 1.5 eV": 0.45}, "shares_at_the_fermi_level_percent": {"Sn 5p": 48, "Bi 6p": 25, "Ba 5d": 13, "Sn 5s": 7, "Bi 6s": 2, "the rest": 5}, "states_at_the_fermi_level_per_eV_per_atom_of_its_element": {"Ba 5d": 0.17, "Sn 5s": 0.048, "Sn 5p": 0.31, "Bi 6s": 0.032, "Bi 6p": 0.32}}, "ground_state": {"method": "r²SCAN+rVV10", "program": "our DFT code", "energy_above_hull_meV_per_atom": 62, "magnetic_order": "none"}, "notes_on_the_results": {"notes": ["Part of Sn 5p lies far down, among the s bands, which pull its lower mark down to −8.0 eV, so that isn't given as a value.", "Within 1.5 eV of the Fermi level the density of states, per eV and atom and averaged over about 0.1 eV, is highest (0.70) at −1.25 eV. Within 1.5 eV of the Fermi level it is lowest (0.31) at −0.05 eV.", "The remaining notes are on the crystal's structure and ground state.", "Another structure of this formula, one from the Materials Project in space group Cm, lies 28 meV per atom below the crystal."]}, "run_times": {"this_property": ["Our DFT code, r²SCAN+rVV10 single point with density of states, 2 runs (8 atoms, 245 k-points, 1,521-point k-mesh for the density of states): 25 to 65 s each on 16 vCPUs.", "Of these, the runs added for the analysis of the shells (methods run: r²SCAN+rVV10) used 17 vCPU-minutes.", "Of these, the runs added for the analysis of the Fermi level (methods run: r²SCAN+rVV10) used 6.7 vCPU-minutes.", "A calculation may also rest on runs that weren't added for it."]}}